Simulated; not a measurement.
{"material": "amorphous SiO₂/largely crystalline HfO₂ with an oxide layer of 50% Dy and 50% Nd", "family": "dipole layers between amorphous silica and largely crystalline hafnia", "design": {"dopant": "Dy", "codopant": "Nd", "share": 50}, "added_cations_1e14_per_cm2": {"Dy": 3.63, "Nd": 3.63}, "method": "Learned potentials made this structure. NEP89 quenched the two films, and PET-MAD relaxed them, and then, with every mass set to 25 u, melted the middle of the stack at 5000 K, held it at 3200 K for 4.5 ps, cooled it to 1400 K in 9 ps and then to 100 K, and relaxed it. r²SCAN in our DFT code at 500 eV (PAW, Γ point, dipole correction) then relaxed it for up to 12 steps, towards 0.12 eV/Å. Atoms tagged 0 stayed where the potentials put them, and those tagged 2 moved as one body. The undoped stacks' and crystalline oxides' values were calculated beforehand in our DFT code, with the same PAW files. A threshold shift is the vacuum step of a blank, which is the same stack with a layer of HfO₂, less this stack's. The learned potential is poor for open 4f shells, so it melted Y in place of Dy, and only the DFT relaxation tells the two apart. There Dy is trivalent, with its 4f electrons held in the core, so their levels are left out of the gap. The learned potential is poor for open 4f shells, so it melted La in place of Nd, and only the DFT relaxation tells the two apart. There Nd is trivalent, with its 4f electrons held in the core, so their levels are left out of the gap.", "check_against_measurements": "This method missed its check: for six elements, differences between mean shifts were 0.32 V off, where 0.25 was allowed and predicting no change gives 0.44. That supports a large change's direction, and not its size. The other quantities are unchecked. Measured with Dy alone, in other stacks: about −0.25 V from a 1 nm cap, of which an unknown share reached the interface (Van Elshocht et al., Journal of Vacuum Science and Technology B 27, 209, 2009). No measured shift was compared for Nd.", "limits": "There is no silicon channel, gate metal or fixed charge, and the layer was put at the interface by hand. The potentials have no explicit long-range electrostatics. PET-MAD's energies favour large dipoles more than r²SCAN's do, so it probably exaggerates differences between layers. The slab's free faces can set its gap. The melt's height is fixed by an assumed volume for each oxide, which the added thickness mostly repeats.", "note": "This is one small glass. Its step scatters from glass to glass by 0.6 to 1.2 V, depending on the layer, so only the mean of many is a prediction. A state's shares are as our DFT code divides it among the atoms, and another division would give other shares.", "caution": "Some of these results are doubtful; see the notes after them.", "zero_of_the_shifts": "The blank only adds HfO₂ to HfO₂, which should shift nothing, yet its vacuum step lies 0.26 ± 0.05 V from that of the stack with no layer, for an unknown cause. So the zero of these shifts is unsure by about that much, and those from the blank were mostly more negative than the measured ones.", "threshold_shift_of_all_cells_V": {"mean": -0.592, "standard_error": 0.069, "cells": 128, "mean_from_the_stack_with_no_layer": -0.327}, "r2SCAN": {"vacuum_step_hafnia_less_silica_eV": -2.057, "slab_gap_eV": 3.581, "highest_filled_state_shares": {"O": 0.95, "Si": 0.04, "Hf": 0.0, "Nd": 0.01, "Dy": 0.0}, "lowest_empty_state_shares": {"O": 0.43, "Si": 0.0, "Hf": 0.49, "Nd": 0.08, "Dy": 0.0}, "threshold_shift_V": 0.417, "largest_force_left_eV_per_angstrom": 0.106, "dopants": {"Dy": {"effective_coordination_number": 5.32, "oxygen_bond_angstrom": 2.278, "share_of_its_oxygens_on_Si": 0.39, "share_of_its_oxygens_on_Hf": 0.78}, "Nd": {"effective_coordination_number": 5.22, "oxygen_bond_angstrom": 2.378, "share_of_its_oxygens_on_Si": 0.39, "share_of_its_oxygens_on_Hf": 0.57}}, "Si_O_Si_bridges": 41, "oxygens_on_one_Si": 14, "O_O_bonds": 0}, "HSE06_on_that_structure": {"vacuum_step_hafnia_less_silica_eV": -2.244, "slab_gap_eV": 4.627}, "structure_from_the_learned_potentials": {"cell_angstrom": [10.5, 10.5, 29.0], "elements": "O O Si O Si O Si O O O O Si O Si O O Si O O O O O O Si O O O O Si O O O Si Si Si O O Si O O Si O Si O O Si Si O O Si O Si Si O Si Si O O O O O O O O O O O Si O O Si Si O O Hf Hf O O O Hf Hf O O O O Hf Hf O Hf O Hf Hf O O O O O O O Hf Hf O O O O O O O O O Hf Hf O O O Hf Hf O O Hf O Hf O O O O Hf O Hf Hf O Hf Hf O O O O O Hf O Hf O O O O O Nd Nd O O Nd Dy O O O O Dy Dy O Dy O O Nd O", "tags": "00001100111011010101000000110000100001011011001110101111010001100100101011122122111212212221211121221111211112211212122221222111222112221212122111111111111111111111", "positions_angstrom": [[2.664, 7.051, 7.438], [5.564, 3.476, 7.91], [6.219, 0.589, 6.939], [2.446, 10.055, 8.849], [3.609, 2.964, 11.902], [6.304, 0.645, 10.409], [6.163, 3.412, 6.409], [1.375, 8.033, 5.405], [5.674, 8.706, 11.097], [6.871, 6.561, 10.04], [0.182, 7.537, 12.152], [8.824, 4.387, 7.227], [9.998, 3.74, 12.08], [8.289, 2.047, 16.449], [7.292, 1.156, 8.052], [2.104, 3.626, 12.172], [5.41, 6.345, 5.916], [4.203, 7.013, 9.808], [6.736, 7.254, 5.606], [0.005, 9.855, 10.124], [0.376, 8.959, 7.657], [8.032, 5.595, 7.907], [9.531, 3.603, 8.467], [0.558, 3.048, 8.489], [3.46, 4.846, 8.488], [6.916, 9.828, 6.205], [3.461, 1.451, 12.394], [7.134, 3.126, 10.16], [0.179, 8.973, 6.058], [4.008, 6.889, 5.221], [3.392, 2.081, 8.51], [5.607, 4.732, 5.592], [0.816, 4.007, 11.216], [7.649, 8.38, 6.397], [3.836, 6.4, 8.365], [9.908, 4.815, 6.086], [5.872, 1.86, 5.942], [0.33, 6.972, 10.664], [5.21, 6.528, 7.514], [1.412, 7.813, 9.791], [9.471, 0.017, 11.175], [7.77, 8.082, 8.007], [5.496, 7.132, 10.804], [9.404, 6.905, 9.836], [9.162, 8.438, 5.759], [3.307, 0.58, 7.887], [8.053, 6.816, 8.957], [8.115, 9.676, 11.692], [0.808, 3.578, 15.869], [0.934, 4.253, 5.981], [0.946, 5.479, 10.618], [4.21, 3.451, 8.773], [7.395, 1.631, 9.661], [5.996, 10.491, 13.009], [1.073, 9.223, 9.085], [6.487, 10.016, 11.532], [0.987, 2.714, 5.359], [4.279, 3.383, 10.46], [1.383, 4.032, 7.51], [1.86, 5.415, 5.348], [4.829, 0.07, 7.635], [1.056, 2.951, 9.993], [8.856, 1.237, 10.308], [2.594, 0.757, 6.432], [7.766, 3.491, 6.427], [7.241, 3.284, 16.564], [0.278, 0.039, 5.552], [2.464, 6.873, 5.818], [5.468, 9.869, 15.702], [0.528, 1.597, 7.741], [4.069, 4.19, 14.555], [1.073, 1.298, 6.211], [2.541, 7.199, 16.911], [9.789, 10.445, 20.056], [9.443, 5.268, 19.216], [2.488, 8.654, 23.358], [1.018, 8.657, 21.964], [2.422, 9.543, 19.151], [8.989, 8.665, 21.757], [2.49, 1.652, 23.357], [4.112, 8.319, 19.676], [4.875, 8.585, 17.887], [0.797, 5.632, 18.186], [1.343, 10.406, 23.778], [9.404, 2.047, 17.617], [2.49, 5.15, 23.355], [10.406, 3.404, 22.242], [10.131, 8.488, 17.96], [7.743, 5.156, 23.342], [3.788, 6.903, 23.728], [5.152, 6.905, 22.252], [1.484, 5.529, 16.167], [3.786, 10.404, 23.733], [1.945, 2.046, 18.686], [7.654, 8.887, 18.054], [7.934, 3.848, 19.468], [8.989, 1.655, 21.76], [4.936, 3.702, 19.883], [1.021, 5.153, 21.959], [5.15, 10.404, 22.255], [1.387, 7.661, 18.498], [5.287, 6.836, 20.223], [5.225, 4.977, 15.361], [9.189, 9.106, 15.07], [3.735, 8.658, 21.772], [7.957, 6.628, 19.686], [10.388, 7.08, 20.082], [5.942, 5.337, 17.785], [0.127, 6.877, 15.545], [6.265, 8.656, 21.959], [5.154, 3.404, 22.252], [8.875, 1.828, 19.564], [10.434, 3.581, 20.093], [6.267, 1.653, 21.965], [7.85, 4.779, 14.084], [10.408, 6.905, 22.241], [8.873, 7.745, 16.482], [9.04, 6.908, 23.71], [6.597, 10.403, 23.777], [7.742, 8.656, 23.344], [8.993, 5.157, 21.757], [2.123, 2.368, 16.659], [1.342, 3.405, 23.779], [9.038, 10.408, 23.72], [3.739, 1.652, 21.771], [8.765, 5.741, 17.22], [8.912, 8.607, 19.617], [7.018, 7.296, 15.711], [7.744, 1.654, 23.348], [10.404, 10.408, 22.245], [3.787, 3.4, 23.728], [6.107, 10.272, 17.882], [6.415, 5.232, 19.648], [6.267, 5.156, 21.958], [6.598, 3.408, 23.773], [1.345, 6.902, 23.773], [1.846, 0.977, 15.241], [9.037, 3.406, 23.713], [7.225, 5.242, 15.832], [3.739, 5.151, 21.772], [3.25, 0.836, 19.525], [1.021, 1.656, 21.963], [6.599, 6.907, 23.772], [4.942, 10.216, 20.067], [8.792, 1.755, 14.926], [2.674, 6.89, 19.78], [0.778, 8.682, 13.958], [0.242, 2.289, 13.766], [10.265, 0.312, 12.566], [4.388, 1.212, 17.926], [7.138, 4.571, 11.929], [7.479, 10.308, 14.603], [2.784, 5.176, 14.657], [5.5, 6.213, 12.094], [3.883, 2.736, 15.405], [7.275, 0.775, 16.573], [4.57, 7.817, 15.823], [3.924, 0.347, 14.231], [7.204, 0.952, 19.175], [5.11, 3.374, 17.425], [2.993, 4.169, 17.41], [3.144, 8.838, 14.418], [2.437, 4.506, 19.708], [4.558, 3.746, 13.049]]}, "structure_after_r2SCAN": {"cell_angstrom": [10.5, 10.5, 29.0], "elements": "O O Si O Si O Si O O O O Si O Si O O Si O O O O O O Si O O O O Si O O O Si Si Si O O Si O O Si O Si O O Si Si O O Si O Si Si O Si Si O O O O O O O O O O O Si O O Si Si O O Hf Hf O O O Hf Hf O O O O Hf Hf O Hf O Hf Hf O O O O O O O Hf Hf O O O O O O O O O Hf Hf O O O Hf Hf O O Hf O Hf O O O O Hf O Hf Hf O Hf Hf O O O O O Hf O Hf O O O O O Nd Nd O O Nd Dy O O O O Dy Dy O Dy O O Nd O", "tags": "00001100111011010101000000110000100001011011001110101111010001100100101011122122111212212221211121221111211112211212122221222111222112221212122111111111111111111111", "positions_angstrom": [[2.664, 7.051, 7.438], [5.564, 3.476, 7.91], [6.219, 0.589, 6.939], [2.446, 10.055, 8.849], [3.686, 2.905, 11.808], [6.307, 0.732, 10.351], [6.163, 3.412, 6.409], [1.375, 8.033, 5.405], [5.69, 8.763, 10.946], [6.85, 6.549, 10.035], [0.203, 7.52, 12.092], [8.824, 4.387, 7.227], [10.138, 3.692, 12.085], [8.374, 1.974, 16.148], [7.292, 1.156, 8.052], [2.228, 3.62, 12.108], [5.41, 6.345, 5.916], [4.18, 7.021, 9.806], [6.736, 7.254, 5.606], [-0.02, 9.818, 10.065], [0.376, 8.959, 7.657], [8.032, 5.595, 7.907], [9.531, 3.603, 8.467], [0.558, 3.048, 8.489], [3.46, 4.846, 8.488], [6.916, 9.828, 6.205], [3.514, 1.394, 12.253], [7.196, 3.182, 10.07], [0.179, 8.973, 6.058], [4.008, 6.889, 5.221], [3.392, 2.081, 8.51], [5.607, 4.732, 5.592], [0.911, 3.998, 11.188], [7.649, 8.38, 6.397], [3.836, 6.4, 8.365], [9.908, 4.815, 6.086], [5.872, 1.86, 5.942], [0.343, 6.946, 10.616], [5.21, 6.528, 7.514], [1.427, 7.795, 9.755], [9.484, 0.001, 11.116], [7.77, 8.082, 8.007], [5.478, 7.179, 10.772], [9.406, 6.891, 9.815], [9.162, 8.438, 5.759], [3.307, 0.58, 7.887], [8.049, 6.81, 8.954], [8.101, 9.715, 11.664], [0.932, 3.509, 15.598], [0.934, 4.253, 5.981], [0.982, 5.462, 10.568], [4.21, 3.451, 8.773], [7.435, 1.681, 9.621], [5.985, 10.527, 12.882], [1.087, 9.206, 9.066], [6.479, 10.067, 11.417], [0.987, 2.714, 5.359], [4.379, 3.389, 10.418], [1.383, 4.032, 7.51], [1.86, 5.415, 5.348], [4.829, 0.07, 7.635], [1.109, 2.931, 9.97], [8.88, 1.246, 10.285], [2.594, 0.757, 6.432], [7.766, 3.491, 6.427], [7.331, 3.202, 16.294], [0.278, 0.039, 5.552], [2.464, 6.873, 5.818], [5.628, 9.74, 15.439], [0.528, 1.597, 7.741], [4.188, 4.149, 14.369], [1.073, 1.298, 6.211], [2.668, 7.115, 16.603], [9.933, 10.346, 19.735], [9.59, 5.171, 18.879], [2.609, 8.554, 23.016], [1.139, 8.557, 21.622], [2.562, 9.441, 18.801], [9.109, 8.565, 21.415], [2.611, 1.552, 23.015], [4.25, 8.204, 19.328], [5.012, 8.439, 17.547], [0.947, 5.537, 17.891], [1.463, 10.305, 23.437], [9.524, 1.962, 17.285], [2.61, 5.05, 23.013], [10.527, 3.303, 21.9], [10.268, 8.4, 17.658], [7.864, 5.055, 23.0], [3.908, 6.802, 23.386], [5.273, 6.804, 21.91], [1.583, 5.472, 15.87], [3.907, 10.303, 23.391], [2.098, 2.004, 18.454], [7.776, 8.784, 17.734], [8.083, 3.738, 19.161], [9.11, 1.554, 21.418], [5.058, 3.594, 19.551], [1.142, 5.052, 21.617], [5.271, 10.304, 21.913], [1.527, 7.582, 18.189], [5.44, 6.751, 19.894], [5.323, 4.953, 15.166], [9.354, 9.103, 14.867], [3.856, 8.558, 21.43], [8.105, 6.527, 19.361], [10.522, 6.986, 19.757], [6.114, 5.251, 17.511], [0.275, 6.852, 15.253], [6.385, 8.555, 21.617], [5.274, 3.303, 21.91], [8.992, 1.718, 19.227], [10.615, 3.512, 19.765], [6.387, 1.552, 21.623], [7.878, 4.677, 13.834], [10.528, 6.804, 21.899], [9.016, 7.678, 16.17], [9.16, 6.807, 23.368], [6.717, 10.302, 23.435], [7.862, 8.555, 23.002], [9.113, 5.056, 21.415], [2.243, 2.314, 16.422], [1.463, 3.304, 23.437], [9.158, 10.307, 23.378], [3.859, 1.551, 21.429], [8.937, 5.642, 16.91], [9.04, 8.517, 19.28], [7.189, 7.217, 15.39], [7.865, 1.553, 23.006], [10.525, 10.307, 21.903], [3.907, 3.3, 23.386], [6.215, 10.145, 17.533], [6.578, 5.142, 19.357], [6.387, 5.055, 21.616], [6.718, 3.308, 23.431], [1.466, 6.801, 23.431], [1.947, 0.908, 15.037], [9.158, 3.306, 23.371], [7.34, 5.175, 15.591], [3.859, 5.05, 21.43], [3.39, 0.734, 19.201], [1.141, 1.555, 21.621], [6.719, 6.806, 23.43], [5.073, 10.104, 19.724], [8.868, 1.701, 14.625], [2.816, 6.783, 19.453], [0.9, 8.714, 13.785], [0.345, 2.209, 13.618], [10.323, 0.238, 12.489], [4.487, 1.098, 17.584], [6.942, 4.585, 11.823], [7.63, 10.239, 14.302], [2.908, 5.127, 14.398], [5.456, 6.339, 12.117], [3.992, 2.687, 15.179], [7.387, 0.691, 16.263], [4.682, 7.698, 15.477], [4.036, 0.302, 14.09], [7.34, 0.851, 18.836], [5.23, 3.294, 17.193], [3.123, 4.113, 17.147], [3.24, 8.808, 14.207], [2.527, 4.424, 19.39], [4.725, 3.675, 12.888]]}, "notes_on_the_results": {"known_limit": "Where our DFT code holds a lanthanide's 4f shell in the core, it uses pslibrary's PAW files with an added f projector. That projector was set by agreement with VASP, so a repeat in VASP isn't wholly independent. "}, "run_times": ["melt and quench of 2 cells with the learned potential PET-MAD, 64 runs (164 atoms): 3,372 to 6,911 s each on 4 vCPUs (AMD EPYC).", "r²SCAN relaxation in our DFT code, 128 runs (164 atoms): 130 to 1,704 s each on 16 vCPUs (AMD EPYC, Intel Xeon).", "HSE06 single point in our DFT code, 4 runs (164 atoms): 450 to 790 s each on 16 vCPUs (AMD EPYC)."]}